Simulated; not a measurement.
{"formula": "ThHg2Cd", "space_group": "Fm-3m", "property": "plasma frequency and Fermi velocity", "method": {"name": "r²SCAN", "program": "The DFT code and BoltzTraP2 26.3.1", "known_error": "In our tests on 28 metals, its plasma frequencies missed the measured ones by 13% in the median and were mostly too high, most of all in the magnets Fe and FeSn, at 1.7 and 2.6 times the measured."}, "notes": ["BoltzTraP2 interpolated the bands from 3107 irreducible k-points. The sums over the Fermi surface are at 300 K, without spin–orbit coupling. The plasma frequency is Drude's, unscreened. All electrons are taken to have one mean free path λ, which isn't calculated. Correlations that make electrons heavier are left out."], "structure": {"cell": {"a": 7.322}, "sites": [["Th", "4a", 0, 0, 0], ["Hg", "8c", 0.25, 0.25, 0.25], ["Cd", "4b", 0.5, 0.5, 0.5]], "relaxed_in": "r²SCAN", "starting_structure": "a calculated one from the Materials Project"}, "values": {"plasma_frequency_eV": 4.72, "rms_fermi_velocity_1e5_m_per_s": 7.47, "resistivity_times_mean_free_path_1e-16_ohm_m2": 17.3}, "ground_state": {"method": "r²SCAN", "program": "dft", "energy_above_hull_meV_per_atom": 0, "magnetic_order": "none"}, "notes_on_the_results": {"notes": ["On their own k-mesh, these sums have 0.37 states per eV and atom at the Fermi level."]}, "run_times": {"this_property": ["r²SCAN single point with band energies, 9 runs (4 atoms, 432 k-points): from 8 s (bands at 35 k-points) to 43 s (bands at 320 k-points) on 4 vCPUs (Intel Xeon), summing to 3.8 min.", "r²SCAN single point with band energies, 2 runs (4 atoms, 432 k-points): 11 s (bands at 1,140 k-points) and 22 s (bands at 3,107 k-points) on 16 vCPUs (Intel Xeon).", "BoltzTraP2, band interpolation and Boltzmann transport, 6 runs (4 atoms, 3 bands): from 8 s (84 irreducible k-points) to 2.6 min (3,107 irreducible k-points) on 4 vCPUs (AMD EPYC), summing to 3.6 min.", "Together these used 38 vCPU-minutes."]}}